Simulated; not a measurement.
{"formula": "FeRuP2", "space_group": "P2_1/m", "property": "relaxed structure and formation energy", "method": {"name": "r²SCAN", "program": "dft", "known_error": "On magnetic metals in our tests, it missed measured formation enthalpies by 0.08 eV per atom and volumes by 2% on average. Its competing phases and elements may have used any of our builds. Put on one zero, their energies agreed within 0.13 meV per atom in nine of ten, but about one magnetic run in fifty ended in another state."}, "notes": ["A learned potential took the relaxation's first steps, and DFT finished it. No distortion of lower symmetry was looked for, except any that an order of spins or orbitals brings, so the crystal may be unstable against one.", "The hull is built from a list of measured and predicted phases of these elements, in the same method. Most of those were relaxed by a learned potential and then loosely by DFT, which in a few left the potential's cell as it was.", "In our tests the cohesive energies of 22 transition metals missed by 0.4 eV per atom on average, and a compound carries its elements' errors in proportion.", "The states at the Fermi level are averaged over about 0.1 eV.", "A label such as P1 counts that element's sites, in the structure's order.", "r²SCAN puts the magnetic metals Cr, Fe and Co too low in energy beside many of their compounds, so one that has been made can seem unstable, most of all where that element is among its competing phases. In our tests, the formation energies of CoSb, Co₂P, Zr₂Co, HfCo₂, FeGe, FeSi and Cr₃Si lay about 0.1 to 0.2 eV per atom above measured ones, but those of Pt's alloys with Cr or Fe (CrPt₃, FePt, FePt₃ and Fe₃Pt) lay about as far below.", "r²SCAN can give a metal moments that are too large, or that the real one lacks, and can choose the wrong order."], "structure": {"cell": {"a": 5.352, "b": 3.114, "c": 5.962, "beta": 90.43}, "sites": [["Fe", "2e", 0.0017, 0.25, 0.2013], ["Ru", "2e", 0.5051, 0.25, 0.294], ["P", "2e", 0.2936, 0.25, 0.9358], ["P", "2e", 0.8219, 0.25, 0.5698]], "relaxed_in": "r²SCAN", "before_relaxation": {"source": "a calculated one from the Open Quantum Materials Database", "space_group": "P2_1/m", "cell": {"a": 5.363, "b": 3.082, "c": 6.011, "beta": 91.12}, "sites": [["Fe", "2e", 0, 0.25, 0.2024], ["Ru", "2e", 0.5017, 0.25, 0.2942], ["P", "2e", 0.2897, 0.25, 0.9376], ["P", "2e", 0.8264, 0.25, 0.5677]]}}, "values": {"formation_energy_eV_per_atom": -0.516, "energy_above_hull_meV_per_atom": 24, "cohesive_energy_eV_per_atom": 4.95, "band_gap_eV": 0.0, "states_at_fermi_level_per_eV_per_atom": 0.32, "unenhanced_sommerfeld_coefficient_mJ_per_K2_per_mol_of_atoms": 0.76, "density_g_per_cm3": 7.31, "volume_Å3_per_atom": 12.42, "magnetic_order": "antiferromagnetic", "kind_of_order_is_decided_in_this_method": true, "net_moment_μB_per_formula_unit": 0.0, "dimensions_of_bonding": 3, "is_polar": false, "nearest_neighbours_Å": {"Fe–P": 2.23, "Ru–P": 2.34}, "neighbours": {"Fe": "6 P at 2.23 to 2.40 Å, 2 Ru at 2.72 and 2.75 Å and 2 Fe at 2.86 Å [FeP₆ octahedron, angles 68 to 103°]", "Ru": "6 P at 2.34 to 2.48 Å, 2 Fe at 2.72 and 2.75 Å and 4 Ru (2 at 2.91 and 2 at 3.11 Å) [RuP₆ octahedron, angles 72 to 106°]", "P1": "3 Fe (1 at 2.23 and 2 at 2.36 Å) and 3 Ru (2 at 2.34 and 1 at 2.41 Å)", "P2": "3 Fe (2 at 2.27 and 1 at 2.40 Å), 3 Ru (1 at 2.35 and 2 at 2.48 Å) and 2 P at 2.60 Å"}, "lowest_mixture_of_other_formulas": [{"formula": "FeP", "space_group": "Pnma", "share_of_atoms": 0.5, "formation_energy_eV_per_atom": -0.45, "structure_is_from": "the Materials Project"}, {"formula": "RuP", "space_group": "Pnma", "share_of_atoms": 0.5, "formation_energy_eV_per_atom": -0.631, "structure_is_from": "the Materials Project"}], "energy_above_that_mixture_meV_per_atom": 24}, "notes_on_the_results": {"notes": ["Through its 6 P, Fe shares faces with 2 Ru, edges with 6 Fe, and corners with 12 Ru. Through its 6 P, Ru shares faces with 2 Fe, edges with 6 Ru, and corners with 12 Fe.", "The formation energy is relative to ferromagnetic bcc Fe, hcp Ru and black P (measured enthalpies usually start from red P or else from white P, which lies higher).", "Another structure of this formula, one from OQMD in space group Pmc2_1, lies 3 meV per atom above the crystal, which counts as a tie, and has nearly the same volume."]}, "run_times": {"relaxation_and_ground_state": ["The learned potential PET-OMat, first guess at the structure, which DFT may not use (8 atoms): 12 s on 4 vCPUs (AMD EPYC).", "r²SCAN single point, 12 runs (8 atoms): from 5 s (320 k-points, light settings) to 16 s (320 k-points, spin-polarised, light settings) on 4 vCPUs, summing to 2.1 min.", "r²SCAN single point, 15 runs (spin-polarised): from 6 s (16 atoms, 180 k-points, light settings) to 47 s (8 atoms, 910 k-points) on 16 vCPUs, summing to 4.3 min.", "r²SCAN relaxation, 5 runs (spin-polarised): from 13 s (8 atoms, 378 k-points, 9 steps) to 60 s (8 atoms, 336 k-points, 11 steps) on 16 vCPUs, summing to 3.0 min.", "r²SCAN single point, 4 runs (16 atoms, spin-polarised, light settings): from 27 s to 3.7 min (both of those: 180 k-points) on 16 vCPUs, summing to 6.8 min.", "r²SCAN single point with band energies (16 atoms, 448 k-points, bands at 309 k-points, spin-polarised): 27 s on 16 vCPUs (AMD EPYC).", "Together these used 4.0 vCPU-hours."]}}